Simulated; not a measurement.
{"formula": "NdIrGe", "space_group": "Pnma", "property": "phonon-limited electrical resistivity", "method": {"name": "Harmonic phonons and their coupling to the electrons by linear response in r²SCAN, without spin–orbit coupling, and then the Boltzmann equation, whose result our own script scales to the converged plasma energy", "program": "our DFT code", "known_error": "In our tests it gave 0.35 to 1.6 times the measured resistivities of 37 compounds, and typically 0.85 times, but no crystal in those tests has 4f moments."}, "notes": ["The mesh of phonons stands for a supercell 12 Å wide. The electrons' smearing of 0.4 eV, with which the phonons were calculated, can hide a weak charge-density wave. For the sums over the Fermi surface, the phonons and their coupling were interpolated onto a much denser mesh.", "The resistivity that is given without an axis is the inverse of the conductivity's mean over directions, the mean free path is a mean too, and the plasma energy a root mean square.", "The mean free path isn't scaled to the converged plasma energy, and its convergence with the mesh for the Fermi surface wasn't checked. With an eighth of the points on the mesh for the Fermi surface, the resistivity comes out within 1%, and the wire's differs by under 1%. The full mesh's density of states is within 3% of the converged one. The phonons' own mesh wasn't refined. At q = (0, 0, 0.5), q = (0, 0.5, 0.5), q = (0.5, 0, 0.5) and q = (0.5, 0.5, 0.5) in the reciprocal axes of the cell that is given, where a distortion would double the primitive cell, the phonons are merely interpolated, so an instability there could be missed.", "The 4f moments of Nd, which would scatter the carriers too, are left out. Spin–orbit coupling is left out, which may matter with Ir.", "In our tests on 20 superconductors, λ in r²SCAN was typically 1.5 times the value inferred from experiment.", "The remaining notes are on the crystal's structure and ground state.", "Nd is calculated as trivalent, with its 4f electrons held in the core, so their moment and levels are left out. Its PAW file is pslibrary's, regenerated with an added f projector that was set by agreement with VASP.", "The ground state's values with spin–orbit coupling are our DFT code's without it, plus the changes that VASP finds in r²SCAN, since our DFT code can't add it with our PAW files that hold 4f electrons in the core."], "caution": "The crystal's structure or ground state is in some doubt; see the notes after the results.", "structure": {"cell": {"a": 7.203, "b": 4.456, "c": 7.498}, "sites": [["Nd", "4c", 0.0164, 0.25, 0.1959], ["Ir", "4c", 0.3036, 0.25, 0.9094], ["Ge", "4c", 0.1779, 0.25, 0.585]], "relaxed_in": "r²SCAN", "starting_structure": "a calculated one from the Materials Project"}, "values": {"resistivity_300K_microohm_cm": 56, "resistivity_by_axis_300K_microohm_cm": {"a": 58, "b": 44, "c": 71}, "resistivity_rise_300K_percent_per_K": 0.35, "resistivity_77K_microohm_cm": 11, "resistivity_of_8nm_wire_along_best_of_three_axes_300K_microohm_cm": 56, "current_weighted_mean_free_path_300K_nm": 3.3, "drude_lifetime_300K_fs": 6.4, "electronic_thermal_conductivity_by_wiedemann_franz_300K_W_per_m_K": 13, "plasma_energy_eV": 3.7, "plasma_energy_by_axis_eV": {"a": 3.6, "b": 4.2, "c": 3.2}, "root_mean_square_fermi_speed_1e6_m_per_s": 0.44, "states_of_both_spins_at_fermi_level_per_eV_per_atom": 0.55, "electron_phonon_coupling_lambda": 0.63, "transport_electron_phonon_coupling": 0.64, "phonon_energy_below_which_half_of_the_transport_coupling_lies_meV": 10, "phonon_energy_below_which_half_of_the_resistivity_at_77K_lies_meV": 9.3}, "ground_state": {"method": "r²SCAN", "program": "our DFT code", "energy_above_hull_meV_per_atom": 11, "magnetic_order_without_4f_moments": "none"}, "notes_on_the_results": {"notes": ["In μΩ cm, the resistivity is 1207 times the transport coupling, λ_tr, over the square of the plasma energy in eV, times 0.98 for how fully 300 K excites the phonons, and times 1.00 for the rest: the current favours the states that scatter least, and the bands change within kT of the Fermi level. The rise with temperature and the value at 77 K are by Ziman's formula, which at 77 K lay 10 to 80% above the full Boltzmann equation in our tests.", "The wire is a square one along b, the best of three directions at right angles, whose walls scatter every electron diffusely. Wires in other directions may differ: in our two tests on cubic metals, they gave up to 7% more in NiAl, and about twice as much in ReO₃.", "The remaining notes are on the crystal's structure and ground state.", "Learned potentials relaxed some other structures of this formula and put them higher, and DFT didn't calculate them, so one may still be lower."]}, "run_times": {"this_property": ["Our DFT code, r²SCAN single point (12 atoms, 54 k-points): 13 s on 4 vCPUs (AMD EPYC).", "Our DFT code, r²SCAN single point (12 atoms, 400 k-points): 17 s on 16 vCPUs (Intel Xeon).", "Our DFT code, r²SCAN relaxation (12 atoms, 160 k-points, 2 steps): 9 s on 16 vCPUs (AMD EPYC).", "Our DFT code, r²SCAN DFPT electron–phonon coupling with its ground state, Boltzmann resistivity and Eliashberg equations (12 atoms, 216 k-points, 8-point q-mesh, 4,096-point fine k- and q-mesh): 75 min on 60 vCPUs (Intel Xeon).", "Together these used 75 vCPU-hours."]}}